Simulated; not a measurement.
{"formula": "CrGeS3", "space_group": "R-3", "property": "one free layer's structure and bands, and the energy to peel it off the crystal", "method": {"name": "r²SCAN+rVV10, with HSE06 for the gap that is marked so", "program": "dft", "known_error": "Layers with moments or a Hubbard U are all but untested against measurement, and in our tests of r²SCAN+rVV10 on others its exfoliation energies lay within the wide scatter of measurements for three crystals and 35% under the one measurement for a fourth, the gaps of 11 monolayers were on average a fifth narrower than tunnelling spectra give on a substrate (which itself narrows them), and the ionisation energies of three dichalcogenides were within 0.15 eV of the usual values on a substrate, so that with the narrow gaps their affinities came out 0.4 to 0.6 eV too large, while wide-gap BN's ionisation energy was 1.5 eV too small. Those tests were all without HSE06."}, "notes": ["The layer's values leave out spin–orbit coupling.", "The free layer keeps the order of spins that it has within the crystal, and no other was tried.", "The shortest contact between the crystal's layers is S–S.", "The layer was relaxed with about 14 Å of vacuum between its images, keeping its symmetry, and wasn't tested for distortions or unstable vibrations. Its cell is converged to about 0.3% by its stress, with any steps made between relaxations in fixed cells.", "The space group and the ground state are the bulk crystal's, as are the sizes of the errors in the later notes, though their warnings about the method hold for the layer too.", "The remaining notes are on the crystal's structure and ground state.", "Without a U, the gap in r²SCAN+rVV10 of a compound with moments on an open d shell can be several times too narrow.", "r²SCAN+rVV10 can choose the wrong magnetic order, or give one to a crystal that really has none."], "caution": "Some of these results are doubtful; see the notes after them.", "structure": {"free_layer": {"layer_group_in_its_standard_setting": "p-31m", "cell": {"a": 5.976, "b": 5.976, "gamma": 120.0}, "columns": ["element", "x", "y", "height_Å", "moment_within_its_sphere_μB"], "atoms": [["Cr", 0.3333, 0.6667, 0.0, -2.76], ["Cr", 0.6667, 0.3333, 0.0, 2.76], ["Ge", 0.0, 0.0, -1.149, 0.0], ["Ge", 0.0, 0.0, 1.149, 0.0], ["S", 0.0, 0.3668, -1.554, 0.0], ["S", 0.3668, 0.0, -1.554, 0.0], ["S", 0.6332, 0.6332, -1.554, 0.0], ["S", 0.0, 0.6332, 1.554, 0.0], ["S", 0.3668, 0.3668, 1.554, 0.0], ["S", 0.6332, 0.0, 1.554, 0.0]], "relaxed_in": "r²SCAN+rVV10"}, "bulk_crystal": {"cell": {"a": 5.987, "c": 18.722}, "sites": [["Cr", "6c", 0, 0, 0.1661], ["Ge", "6c", 0, 0, 0.4384], ["S", "18f", 0.0021, 0.3677, 0.4175]], "relaxed_in": "r²SCAN+rVV10", "starting_structure": "a calculated one from the Alexandria database"}}, "values": {"exfoliation_energy_meV_per_Å2": 20.4, "exfoliation_energy_meV_per_atom": 63, "layer_band_gap_eV": 1.88, "layer_gap_is_direct": true, "layer_valence_top_at": "K", "layer_conduction_bottom_at": "K", "layer_band_gap_hse06_eV": 2.63, "layer_ionisation_energy_eV": 6.35, "layer_electron_affinity_eV": 4.47, "layer_magnetic_order": "antiferromagnetic", "layer_thickness_between_outermost_nuclei_Å": 3.11, "layer_strain_when_freed_percent": -0.2, "layer_spacing_in_the_crystal_Å": 6.24, "shortest_contact_between_layers_Å": 3.69}, "ground_state": {"method": "r²SCAN+rVV10", "program": "dft", "energy_above_hull_meV_per_atom": 30, "magnetic_order": "antiferromagnetic"}, "notes_on_the_results": {"notes": ["Where the edges lie is less sure than the gap, since other valleys may come close.", "In HSE06, by the DFT code, at the same positions and without spin–orbit coupling, the layer's gap is 2.63 eV. The crystal's gap in HSE06 is 2.49 eV."]}, "run_times": {"this_property": ["r²SCAN+rVV10 single point, 6 runs (10 atoms, spin-polarised): from 14 s (16 k-points, cell with vacuum) to 36 s (80 k-points) on 4 vCPUs (AMD EPYC), summing to 2.2 min.", "r²SCAN+rVV10 single point (10 atoms, 80 k-points, spin-polarised): 11 s on 16 vCPUs (AMD EPYC).", "r²SCAN+rVV10 relaxation in a fixed cell, 3 runs (10 atoms, 16 k-points, spin-polarised, cell with vacuum, 5 steps): 13 to 15 s each on 16 vCPUs (AMD EPYC), summing to 42 s.", "r²SCAN+rVV10 single point with band energies, 2 runs (10 atoms, 16 k-points, spin-polarised, cell with vacuum): 14 s (bands at 18 k-points) and 18 s (bands at 27 k-points) on 16 vCPUs (AMD EPYC).", "HSE06 single point with band energies, 2 runs (10 atoms, spin-polarised): 67 s (12 k-points, bands at 3 k-points, cell with vacuum) and 75 s (50 k-points, bands at 5 k-points) on 16 vCPUs (AMD EPYC).", "Together these used 69 vCPU-minutes."]}}